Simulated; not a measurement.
{"series": "Ru through sheets with a divacancy", "what_changes": "the sheet", "about": "These values are gathered from the members' own records, and the series may have further members that aren't given here. A pair of members is compared in the methods that have both. The methods disagree on it if two put it in opposite orders, each by more than any stated margin, and it's otherwise too close to tell if one is within that margin. Signs are counted likewise. A percentage is null where the mean size is within the margin. Agreement between methods doesn't show that they're right.", "quantities": [{"quantity": "the barrier for one neutral atom to pass through, from where it lands on the upper face (0 where it falls into the opening; a low one can hide a deep trap, as it leaves out the energy to get away), in eV", "methods_and_checks": ["Plane-wave PAW DFT in our DFT code, on a neutral, free-standing sheet. r²SCAN+rVV10 (in TaS₂ and NbS₂, rev-vdW-DF2) relaxed the minima and paths, which the learned potential PET-MAD-S 1.6 proposed, and the other functionals are single points at its structures. The barriers are unchecked, as we found no measured one for a metal's passage through a known opening. Against related measurements, mostly on supported sheets or bulk crystals, r²SCAN+rVV10 missed two of our marks. Taking a top under the free atom's energy plus 0.3 eV as passable, it gave 4 of 5 reported outcomes (3 of them inferred with DFT's help), but not the only one that was blocked, Au at bilayer silica. For K on graphene it gave a binding 46% (0.46 eV) stronger, and a height just over 7% lower, than those on graphite, against marks of 25% and 7%. It met our marks on 6 bond lengths in graphene's holes (1.2% off on average; 4 are EXAFS fits of N-doped carbon powders) and on adatoms' sites and magnetism (5 of 6 right, but not Co's site). The search can miss a lower path or minimum. A second one, with other random starts and twice the effort, moved 5 of 58 random cases' barriers by over 0.1 eV: one down by 0.4 eV (53%), and four up by 8 to 14%. Another learned potential led DFT to a barrier over 0.1 eV lower in 2 of 27 (by 4 to 5%), and to such a deeper minimum in 1 of 28 (by 7% of its binding). Cells about twice as large moved 10 barriers by 0.05 eV on average (1.5% of their mean, but 45% of the smallest), and their binding energies by up to 7%, though the cases that depend most on the k-mesh weren't among them. In 4 cases VASP, on the same structures, differed by up to 0.02 eV in the barrier (at most 8%) and up to 0.13 eV in the binding energy (29% of that one)."], "members": [{"member": "graphene", "note": "In r²SCAN+rVV10 the opening holds the atom 6.3 eV more tightly than the perfect sheet does, so getting away costs more than passing.", "r²SCAN+rVV10": 1.41, "HSE06+rVV10": 1.36, "rev-vdW-DF2": 1.44, "RPBE": 1.66}, {"member": "monolayer h-BN", "note": "In r²SCAN+rVV10 the cell's moment is 0 μB at the upper landing and 2 at the top, so the barrier assumes that the spin changes freely on the way. In r²SCAN+rVV10 the opening holds the atom 7.4 eV more tightly than the perfect sheet does, so getting away costs more than passing. At the top an electronic state lies 0.74 eV under the one that the band followed. Its energy is given, though the structure isn't that state's own saddle.", "r²SCAN+rVV10": 0.98, "HSE06+rVV10": 0.96, "rev-vdW-DF2": 1.21, "RPBE": 1.17}], "agreement": {"margin": 0.1, "all methods": {"on_each_member's_sign": {"agree": 2, "disagree": 0}, "on_each_pair's_order": {"agree": 1, "disagree": 0}}, "HSE06+rVV10 against r²SCAN+rVV10": {"on_each_member's_sign": {"agree": 2, "disagree": 0}, "on_each_pair's_order": {"agree": 1, "disagree": 0}, "mean_difference": -0.035, "mean_absolute_difference_as_percent_of_the_mean_size": 2.9, "mean_absolute_difference_in_changes_between_members_as_percent_of_their_mean_size": 7.0}, "rev-vdW-DF2 against r²SCAN+rVV10": {"on_each_member's_sign": {"agree": 2, "disagree": 0}, "on_each_pair's_order": {"agree": 1, "disagree": 0}, "mean_difference": 0.13, "mean_absolute_difference_as_percent_of_the_mean_size": 10.9, "mean_absolute_difference_in_changes_between_members_as_percent_of_their_mean_size": 46.5}, "RPBE against r²SCAN+rVV10": {"on_each_member's_sign": {"agree": 2, "disagree": 0}, "on_each_pair's_order": {"agree": 1, "disagree": 0}, "mean_difference": 0.22, "mean_absolute_difference_as_percent_of_the_mean_size": 18.4, "mean_absolute_difference_in_changes_between_members_as_percent_of_their_mean_size": 14.0}}}, {"quantity": "the atom's binding energy in the deepest minimum that was found at the opening with the sheet's atoms in their places, from the free atom (positive where it binds), in eV", "methods_and_checks": ["Plane-wave PAW DFT in our DFT code, on a neutral, free-standing sheet. r²SCAN+rVV10 (in TaS₂ and NbS₂, rev-vdW-DF2) relaxed the minima and paths, which the learned potential PET-MAD-S 1.6 proposed, and the other functionals are single points at its structures. The barriers are unchecked, as we found no measured one for a metal's passage through a known opening. Against related measurements, mostly on supported sheets or bulk crystals, r²SCAN+rVV10 missed two of our marks. Taking a top under the free atom's energy plus 0.3 eV as passable, it gave 4 of 5 reported outcomes (3 of them inferred with DFT's help), but not the only one that was blocked, Au at bilayer silica. For K on graphene it gave a binding 46% (0.46 eV) stronger, and a height just over 7% lower, than those on graphite, against marks of 25% and 7%. It met our marks on 6 bond lengths in graphene's holes (1.2% off on average; 4 are EXAFS fits of N-doped carbon powders) and on adatoms' sites and magnetism (5 of 6 right, but not Co's site). The search can miss a lower path or minimum. A second one, with other random starts and twice the effort, moved 5 of 58 random cases' barriers by over 0.1 eV: one down by 0.4 eV (53%), and four up by 8 to 14%. Another learned potential led DFT to a barrier over 0.1 eV lower in 2 of 27 (by 4 to 5%), and to such a deeper minimum in 1 of 28 (by 7% of its binding). Cells about twice as large moved 10 barriers by 0.05 eV on average (1.5% of their mean, but 45% of the smallest), and their binding energies by up to 7%, though the cases that depend most on the k-mesh weren't among them. In 4 cases VASP, on the same structures, differed by up to 0.02 eV in the barrier (at most 8%) and up to 0.13 eV in the binding energy (29% of that one)."], "members": [{"member": "graphene", "r²SCAN+rVV10": 7.76, "HSE06+rVV10": 7.45, "rev-vdW-DF2": 7.84, "RPBE": 6.54}, {"member": "monolayer h-BN", "note": "At the top an electronic state lies 0.74 eV under the one that the band followed. Its energy is given, though the structure isn't that state's own saddle.", "r²SCAN+rVV10": 8.28, "HSE06+rVV10": 8.15, "rev-vdW-DF2": 8.69, "RPBE": 7.56}], "agreement": {"margin": 0.1, "all methods": {"on_each_member's_sign": {"agree": 2, "disagree": 0}, "on_each_pair's_order": {"agree": 1, "disagree": 0}}, "HSE06+rVV10 against r²SCAN+rVV10": {"on_each_member's_sign": {"agree": 2, "disagree": 0}, "on_each_pair's_order": {"agree": 1, "disagree": 0}, "mean_difference": -0.22, "mean_absolute_difference_as_percent_of_the_mean_size": 2.7, "mean_absolute_difference_in_changes_between_members_as_percent_of_their_mean_size": 34.6}, "rev-vdW-DF2 against r²SCAN+rVV10": {"on_each_member's_sign": {"agree": 2, "disagree": 0}, "on_each_pair's_order": {"agree": 1, "disagree": 0}, "mean_difference": 0.245, "mean_absolute_difference_as_percent_of_the_mean_size": 3.1, "mean_absolute_difference_in_changes_between_members_as_percent_of_their_mean_size": 63.5}, "RPBE against r²SCAN+rVV10": {"on_each_member's_sign": {"agree": 2, "disagree": 0}, "on_each_pair's_order": {"agree": 1, "disagree": 0}, "mean_difference": -0.97, "mean_absolute_difference_as_percent_of_the_mean_size": 12.1, "mean_absolute_difference_in_changes_between_members_as_percent_of_their_mean_size": 96.2}}}]}